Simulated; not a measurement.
{"material": "amorphous SiO₂/largely crystalline HfO₂ with an oxide layer of 50% Be and 50% Ti", "family": "dipole layers between amorphous silica and largely crystalline hafnia", "design": {"dopant": "Ti", "codopant": "Be", "share": 50}, "added_cations_1e14_per_cm2": {"Be": 3.63, "Ti": 3.63}, "method": "Learned potentials made this structure. NEP89 quenched the two films, and PET-MAD relaxed them, and then, with every mass set to 25 u, melted the middle of the stack at 5000 K, held it at 3200 K for 4.5 ps, cooled it to 1400 K in 9 ps and then to 100 K, and relaxed it. r²SCAN at 500 eV (PAW, Γ point, dipole correction) then relaxed it for up to 12 steps, towards 0.12 eV/Å. Atoms tagged 0 stayed where the potentials put them, and those tagged 2 moved as one body. The undoped stacks' and crystalline oxides' values were calculated beforehand in the DFT code, with the same PAW files. A threshold shift is the vacuum step of a blank, which is the same stack with a layer of HfO₂, less this stack's.", "check_against_measurements": "This method missed its check: for six elements, differences between mean shifts were 0.32 V off, where 0.25 was allowed and predicting no change gives 0.44. That supports a large change's direction, and not its size. The other quantities are unchecked. No measured shift was compared for Be. Measured with Ti alone, in other stacks: about +0.25 V for 1 nm of its oxide (Maeng et al., Applied Physics Letters 96, 082905, 2010).", "limits": "There is no silicon channel, gate metal or fixed charge, and the layer was put at the interface by hand. The potentials have no explicit long-range electrostatics. PET-MAD's energies favour large dipoles more than r²SCAN's do, so it probably exaggerates differences between layers. The slab's free faces can set its gap. The melt's height is fixed by an assumed volume for each oxide, which the added thickness mostly repeats.", "note": "This is one small glass. Its step scatters from glass to glass by 0.6 to 1.2 V, depending on the layer, so only the mean of many is a prediction. A state's shares are as the DFT code divides it among the atoms, and another division would give other shares.", "zero_of_the_shifts": "The blank only adds HfO₂ to HfO₂, which should shift nothing, yet its vacuum step lies 0.26 ± 0.05 V from that of the stack with no layer, for an unknown cause. So the zero of these shifts is unsure by about that much, and those from the blank were mostly more negative than the measured ones.", "threshold_shift_of_all_cells_V": {"mean": 0.081, "standard_error": 0.068, "cells": 128, "mean_from_the_stack_with_no_layer": 0.345}, "r2SCAN": {"vacuum_step_hafnia_less_silica_eV": -1.66, "slab_gap_eV": 3.27, "highest_filled_state_shares": {"O": 0.94, "Si": 0.0, "Hf": 0.05, "Ti": 0.01, "Be": 0.0}, "lowest_empty_state_shares": {"O": 0.2, "Si": 0.0, "Hf": 0.04, "Ti": 0.76, "Be": 0.0}, "threshold_shift_V": 0.033, "largest_force_left_eV_per_angstrom": 0.054, "dopants": {"Be": {"effective_coordination_number": 3.2, "oxygen_bond_angstrom": 1.579, "share_of_its_oxygens_on_Si": 0.44, "share_of_its_oxygens_on_Hf": 0.44}, "Ti": {"effective_coordination_number": 4.45, "oxygen_bond_angstrom": 1.879, "share_of_its_oxygens_on_Si": 0.24, "share_of_its_oxygens_on_Hf": 0.76}}, "Si_O_Si_bridges": 41, "oxygens_on_one_Si": 14, "O_O_bonds": 0}, "structure_from_the_learned_potentials": {"cell_angstrom": [10.5, 10.5, 28.0], "elements": "O O O Si O Si Si Si O O O O O O Si O Si Si O O O O O O Si O Si O O Si Si Si O Si O O O Si Si O O O O O O O O Si O O O Si O Si O O O O O O Si O Si O Si O Si O Si O Si O O O O O O O Hf O O O O O O Hf Hf Hf O Hf O Hf O O Hf O O O O O O O O O O Hf O O Hf O O O O Hf O Hf Hf O O O O Hf O Hf O O Hf O O O Hf Hf O O Hf Hf Hf Hf O Hf Hf O O Hf O Ti O Be O O Be Be Ti O O O Be O Ti O O O O Ti", "tags": "10100011111111100111100011000101010111110011101110101110000000100111000011211211212212221111122212121121122211221111222221211221111121222221222111111111111111111111", "positions_angstrom": [[5.488, 7.251, 11.419], [4.009, 0.845, 5.603], [5.887, 3.828, 14.542], [4.506, 9.771, 5.718], [3.148, 3.468, 6.07], [2.521, 4.906, 6.666], [3.677, 4.947, 9.568], [8.549, 2.991, 8.99], [5.017, 1.701, 10.508], [0.001, 5.935, 10.209], [9.498, 3.966, 15.246], [1.262, 9.012, 14.148], [2.758, 5.91, 10.475], [9.161, 6.381, 12.31], [5.837, 2.212, 14.582], [4.399, 2.02, 7.963], [7.486, 9.611, 5.909], [3.786, 2.016, 9.533], [5.07, 5.949, 13.829], [2.592, 1.022, 10.009], [7.491, 0.764, 11.049], [7.993, 0.663, 5.768], [10.472, 0.589, 6.152], [8.596, 8.468, 5.495], [6.405, 1.156, 9.916], [7.663, 6.316, 10.118], [9.773, 7.464, 6.05], [3.448, 8.718, 5.006], [9.188, 4.302, 8.18], [1.957, 0.811, 11.487], [3.411, 1.947, 6.665], [9.126, 6.72, 10.728], [0.634, 7.739, 5.161], [9.808, 2.456, 11.867], [2.069, 1.305, 7.323], [2.081, 9.738, 11.779], [1.31, 7.313, 12.039], [7.357, 0.852, 12.636], [1.389, 6.741, 10.53], [9.166, 2.992, 10.487], [2.666, 6.396, 5.958], [0.243, 10.16, 8.548], [9.424, 8.262, 10.144], [3.21, 3.46, 9.93], [2.91, 4.037, 14.244], [9.349, 5.873, 5.978], [5.975, 10.178, 9.371], [2.038, 8.514, 12.819], [1.447, 7.974, 9.476], [8.902, 1.745, 8.046], [6.982, 2.532, 9.2], [9.834, 4.478, 6.691], [5.246, 5.183, 9.854], [8.245, 6.807, 15.695], [0.418, 1.346, 11.521], [1.863, 9.152, 6.846], [10.144, 7.732, 7.627], [6.03, 9.548, 5.136], [9.42, 3.087, 5.886], [0.948, 4.583, 6.84], [9.185, 1.55, 6.446], [3.348, 5.159, 8.024], [6.042, 6.594, 10.072], [7.209, 9.273, 7.472], [2.166, 7.961, 5.732], [7.106, 1.455, 15.298], [0.025, 8.582, 8.957], [5.565, 6.137, 17.583], [1.078, 0.036, 7.208], [4.611, 9.432, 7.315], [5.838, 8.989, 8.27], [5.655, 7.423, 8.658], [1.164, 0.965, 19.119], [9.081, 2.485, 17.299], [1.714, 4.408, 22.941], [0.686, 1.461, 14.991], [8.414, 4.398, 18.926], [4.153, 0.899, 22.991], [2.518, 2.14, 14.531], [0.539, 4.395, 19.27], [1.749, 2.662, 20.985], [8.998, 10.262, 15.574], [1.713, 0.908, 22.938], [6.966, 7.903, 22.942], [7.157, 7.917, 16.042], [5.59, 4.403, 21.468], [0.342, 4.405, 21.466], [8.259, 6.152, 22.566], [4.072, 4.596, 16.212], [6.841, 9.74, 15.317], [7.824, 5.842, 14.449], [1.73, 6.284, 18.925], [8.333, 7.851, 18.867], [4.156, 4.401, 22.992], [5.59, 0.901, 21.469], [9.403, 0.904, 22.994], [3.679, 10.088, 17.881], [1.751, 9.653, 20.984], [6.282, 10.078, 17.298], [9.406, 4.403, 22.991], [0.86, 9.374, 17.024], [0.788, 5.992, 17.169], [9.722, 2.656, 21.176], [10.318, 3.749, 12.675], [3.07, 7.727, 18.551], [8.257, 9.651, 22.567], [9.727, 9.656, 21.178], [4.474, 2.651, 21.178], [7.404, 9.557, 18.979], [3.129, 4.72, 18.773], [7.0, 6.154, 20.982], [9.725, 6.154, 21.172], [8.402, 5.867, 17.007], [9.28, 1.914, 15.383], [0.664, 7.952, 19.401], [2.149, 5.361, 15.777], [8.256, 2.653, 22.569], [4.475, 9.65, 21.176], [7.002, 9.648, 20.985], [6.965, 4.405, 22.938], [1.715, 7.902, 22.935], [7.496, 2.557, 18.881], [1.751, 6.15, 20.979], [9.832, 4.403, 17.37], [6.043, 2.664, 17.453], [4.476, 6.151, 21.176], [0.339, 0.907, 21.468], [0.84, 5.759, 14.313], [8.357, 0.778, 19.14], [5.894, 4.378, 19.381], [1.836, 9.556, 18.742], [1.861, 2.844, 18.746], [9.407, 7.902, 22.988], [5.741, 0.933, 19.386], [0.342, 7.902, 21.463], [5.594, 7.901, 21.469], [3.006, 6.15, 22.564], [3.005, 2.653, 22.567], [4.155, 7.9, 22.992], [7.206, 6.173, 18.822], [3.007, 9.65, 22.566], [6.999, 2.652, 20.986], [6.962, 0.902, 22.938], [4.696, 8.04, 17.393], [5.789, 8.079, 19.238], [9.805, 5.221, 13.658], [9.62, 7.568, 15.322], [3.9, 7.951, 14.804], [3.53, 7.963, 13.27], [4.92, 8.928, 15.42], [6.422, 5.281, 14.149], [4.725, 6.983, 12.693], [4.714, 4.221, 17.886], [2.707, 1.577, 12.706], [1.338, 3.508, 16.863], [3.261, 7.097, 15.93], [4.434, 4.622, 14.617], [3.673, 2.37, 18.082], [4.921, 1.012, 17.801], [6.048, 1.738, 13.034], [4.426, 1.652, 15.225], [8.754, 1.742, 13.014], [7.247, 9.935, 13.372], [0.015, 9.161, 15.493]]}, "structure_after_r2SCAN": {"cell_angstrom": [10.5, 10.5, 28.0], "elements": "O O O Si O Si Si Si O O O O O O Si O Si Si O O O O O O Si O Si O O Si Si Si O Si O O O Si Si O O O O O O O O Si O O O Si O Si O O O O O O Si O Si O Si O Si O Si O Si O O O O O O O Hf O O O O O O Hf Hf Hf O Hf O Hf O O Hf O O O O O O O O O O Hf O O Hf O O O O Hf O Hf Hf O O O O Hf O Hf O O Hf O O O Hf Hf O O Hf Hf Hf Hf O Hf Hf O O Hf O Ti O Be O O Be Be Ti O O O Be O Ti O O O O Ti", "tags": "10100011111111100111100011000101010111110011101110101110000000100111000011211211212212221111122212121121122211221111222221211221111121222221222111111111111111111111", "positions_angstrom": [[5.542, 7.347, 11.386], [4.009, 0.845, 5.603], [6.022, 4.151, 14.472], [4.506, 9.771, 5.718], [3.148, 3.468, 6.07], [2.521, 4.906, 6.666], [3.7, 4.994, 9.573], [8.557, 2.999, 8.986], [5.04, 1.702, 10.509], [0.046, 5.996, 10.264], [9.556, 4.277, 15.217], [1.372, 9.268, 14.113], [2.789, 5.965, 10.48], [9.167, 6.507, 12.313], [5.975, 2.541, 14.533], [4.399, 2.02, 7.963], [7.486, 9.611, 5.909], [3.825, 2.064, 9.529], [5.179, 6.284, 13.884], [2.599, 1.106, 9.965], [7.531, 0.842, 11.036], [7.993, 0.663, 5.768], [10.472, 0.589, 6.152], [8.596, 8.468, 5.495], [6.426, 1.169, 9.902], [7.695, 6.331, 10.113], [9.773, 7.464, 6.05], [3.448, 8.718, 5.006], [9.188, 4.302, 8.18], [2.014, 0.949, 11.462], [3.411, 1.947, 6.665], [9.148, 6.774, 10.723], [0.634, 7.739, 5.161], [9.894, 2.618, 11.85], [2.069, 1.305, 7.323], [2.155, 9.878, 11.732], [1.399, 7.453, 12.05], [7.44, 1.072, 12.608], [1.435, 6.816, 10.559], [9.195, 3.068, 10.474], [2.666, 6.396, 5.958], [0.243, 10.16, 8.548], [9.436, 8.301, 10.128], [3.27, 3.506, 9.959], [3.054, 4.313, 14.208], [9.349, 5.873, 5.978], [6.002, 10.182, 9.373], [2.116, 8.687, 12.8], [1.469, 8.009, 9.464], [8.902, 1.745, 8.046], [6.987, 2.562, 9.191], [9.834, 4.478, 6.691], [5.27, 5.221, 9.866], [8.395, 7.202, 15.684], [0.482, 1.482, 11.528], [1.863, 9.152, 6.846], [10.144, 7.732, 7.627], [6.03, 9.548, 5.136], [9.42, 3.087, 5.886], [0.948, 4.583, 6.84], [9.185, 1.55, 6.446], [3.348, 5.159, 8.024], [6.076, 6.625, 10.068], [7.209, 9.273, 7.472], [2.166, 7.961, 5.732], [7.234, 1.816, 15.286], [0.039, 8.591, 8.945], [5.688, 6.566, 17.549], [1.078, 0.036, 7.208], [4.611, 9.432, 7.315], [5.838, 8.989, 8.27], [5.655, 7.423, 8.658], [1.272, 1.43, 19.112], [9.193, 2.884, 17.293], [1.853, 4.894, 22.917], [0.823, 1.803, 14.986], [8.54, 4.826, 18.926], [4.292, 1.385, 22.967], [2.654, 2.417, 14.436], [0.659, 4.854, 19.254], [1.888, 3.148, 20.961], [9.116, 10.616, 15.569], [1.852, 1.394, 22.914], [7.105, 8.389, 22.918], [7.336, 8.328, 16.073], [5.73, 4.888, 21.444], [0.482, 4.891, 21.442], [8.398, 6.637, 22.542], [4.214, 4.932, 16.164], [6.924, 10.098, 15.33], [7.93, 6.207, 14.493], [1.817, 6.748, 18.884], [8.448, 8.305, 18.87], [4.295, 4.887, 22.968], [5.73, 1.386, 21.445], [9.543, 1.39, 22.97], [3.785, 10.555, 17.861], [1.89, 10.139, 20.96], [6.368, 10.509, 17.28], [9.546, 4.889, 22.968], [1.021, 9.803, 16.976], [0.905, 6.385, 17.129], [9.861, 3.142, 21.152], [10.416, 3.918, 12.648], [3.168, 8.19, 18.545], [8.396, 10.137, 22.543], [9.866, 10.142, 21.154], [4.613, 3.137, 21.154], [7.505, 10.007, 18.952], [3.235, 5.203, 18.687], [7.14, 6.64, 20.959], [9.864, 6.64, 21.148], [8.55, 6.283, 17.012], [9.401, 2.231, 15.398], [0.778, 8.425, 19.37], [2.268, 5.666, 15.776], [8.395, 3.139, 22.545], [4.615, 10.136, 21.152], [7.141, 10.134, 20.961], [7.105, 4.891, 22.915], [1.854, 8.388, 22.911], [7.613, 2.989, 18.859], [1.891, 6.636, 20.956], [9.938, 4.802, 17.371], [6.163, 3.119, 17.426], [4.615, 6.637, 21.152], [0.479, 1.393, 21.444], [0.935, 5.974, 14.311], [8.474, 1.215, 19.117], [6.017, 4.853, 19.359], [1.946, 10.021, 18.711], [1.987, 3.295, 18.738], [9.546, 8.387, 22.964], [5.872, 1.396, 19.358], [0.482, 8.388, 21.44], [5.733, 8.386, 21.445], [3.146, 6.636, 22.54], [3.145, 3.138, 22.543], [4.295, 8.386, 22.968], [7.338, 6.626, 18.798], [3.146, 10.136, 22.542], [7.138, 3.137, 20.962], [7.102, 1.388, 22.915], [4.778, 8.433, 17.384], [5.903, 8.523, 19.215], [9.911, 5.4, 13.65], [9.784, 7.933, 15.324], [4.023, 8.213, 14.794], [3.62, 8.188, 13.262], [5.019, 9.235, 15.405], [6.544, 5.631, 14.186], [4.81, 7.219, 12.689], [4.844, 4.666, 17.858], [2.794, 1.752, 12.647], [1.432, 3.899, 16.859], [3.348, 7.424, 15.948], [4.561, 4.926, 14.58], [3.803, 2.821, 18.113], [5.036, 1.46, 17.772], [6.177, 2.025, 13.0], [4.563, 1.975, 15.181], [8.842, 1.931, 12.989], [7.311, 10.188, 13.398], [0.144, 9.536, 15.463]]}, "run_times": ["melt and quench of 2 cells with the learned potential PET-MAD, 64 runs (164 atoms): 2,217 to 6,527 s each on 4 vCPUs (AMD EPYC, Intel Xeon).", "r²SCAN relaxation, 128 runs (164 atoms): 104 to 839 s each on 16 vCPUs (AMD EPYC, Intel Xeon).", "HSE06 single point, 4 runs (164 atoms): 380 to 562 s each on 16 vCPUs (AMD EPYC)."]}